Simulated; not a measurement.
{"formula": "InBi2", "space_group": "P2_1/m", "property": "relaxed structure and formation energy", "method": {"name": "r²SCAN+rVV10", "program": "dft"}, "notes": ["The values with spin–orbit coupling rest on a further run, with no atom moved. All the others leave it out.", "The hull is built from a list of measured and predicted phases of these elements, in the same method. Most of those were relaxed by a learned potential and then loosely by DFT, which in a few left the potential's cell as it was.", "Without spin–orbit coupling, which lowers free atoms of Tl, Pb, Bi and Po, the cohesive energy is too high.", "The states at the Fermi level are averaged over about 0.1 eV.", "A label such as Bi1 counts that element's sites, in the structure's order.", "The formation energy is relative to fcc In and rhombohedral Bi."], "structure": {"cell": {"a": 4.931, "b": 4.452, "c": 8.803, "beta": 98.5}, "sites": [["In", "2e", 0.0046, 0.25, 0.1627], ["Bi", "2e", 0.5722, 0.25, 0.8695], ["Bi", "2e", 0.7875, 0.25, 0.4626]], "relaxed_in": "r²SCAN+rVV10", "before_relaxation": {"source": "a calculated one from the Alexandria database", "space_group": "P2_1/m", "cell": {"a": 4.995, "b": 4.494, "c": 8.828, "beta": 98.27}, "sites": [["In", "2e", 0.0019, 0.25, 0.1628], ["Bi", "2e", 0.5584, 0.25, 0.865], ["Bi", "2e", 0.7831, 0.25, 0.4714]]}}, "values": {"formation_energy_eV_per_atom": 0.034, "energy_above_hull_meV_per_atom": 61, "cohesive_energy_eV_per_atom": 2.55, "band_gap_eV": 0.0, "states_at_fermi_level_per_eV_per_atom": 0.33, "unenhanced_sommerfeld_coefficient_mJ_per_K2_per_mol_of_atoms": 0.77, "density_g_per_cm3": 9.26, "volume_Å3_per_atom": 31.85, "magnetic_order": "none", "formation_energy_with_spin_orbit_eV_per_atom": 0.036, "band_gap_with_spin_orbit_eV": 0.0, "states_at_fermi_level_with_spin_orbit_per_eV_per_atom": 0.37, "dimensions_of_bonding": 3, "is_polar": false, "nearest_neighbours_Å": {"In–Bi": 2.99}, "neighbours": {"In": "6 Bi (1 at 2.99, 3 at 3.09 and 2 at 3.59 Å) and 2 In at 3.62 Å", "Bi1": "5 In (3 at 3.09 and 2 at 3.59 Å) and 2 Bi at 3.35 Å", "Bi2": "1 In at 2.99 Å and 2 Bi at 3.06 Å"}, "lowest_mixture_of_other_formulas": [{"formula": "InBi", "space_group": "F-43m", "share_of_atoms": 0.667, "formation_energy_eV_per_atom": -0.04, "structure_is_from": "the Materials Project"}, {"formula": "Bi", "share_of_atoms": 0.333}], "energy_above_that_mixture_meV_per_atom": 61}, "notes_on_the_results": {"notes": ["DFT reaches this structure both by itself and after a learned potential has taken the relaxation's first steps. No distortion of lower symmetry was looked for, except any that an order of spins or orbitals brings, so the crystal may be unstable against one.", "The InBi in the mixture lies 13 meV per atom below a measured form, which is in space group P4/nmm (COD 9008957).", "Another structure of this formula, one built by analogy with a form of TlBi₂, in space group P6/mmm, lies 40 meV per atom above the crystal.", "No moments survive from a start with parallel spins."], "on_the_method": {"known_error": "On compounds with a large volume per atom in our tests, it missed measured formation enthalpies by 0.06 eV per atom and volumes by 1.7% on average. Its competing phases and elements may have used any of our builds. Put on one zero, their energies agreed within 0.13 meV per atom in nine of ten, but about one magnetic run in fifty ended in another state."}}, "run_times": {"relaxation_and_ground_state": ["The learned potential PET-MAD, first guess at the structure, which DFT may not use (6 atoms): 13 s on 4 vCPUs (AMD EPYC).", "r²SCAN+rVV10 single point, 4 runs (6 atoms): from 8 s (168 k-points, light settings) to 18 s (60 k-points, spin-polarised) on 4 vCPUs (Intel Xeon), summing to 58 s.", "r²SCAN+rVV10 single point (6 atoms, 480 k-points): 4 s on 16 vCPUs (AMD EPYC).", "r²SCAN+rVV10 relaxation, 4 runs (6 atoms): from 12 s (196 k-points, 10 steps) to 34 s (216 k-points, 10 steps) on 16 vCPUs (Intel Xeon), summing to 93 s.", "r²SCAN+rVV10 single point with band energies (6 atoms, 240 k-points, bands at 333 k-points): 7 s on 16 vCPUs (AMD EPYC).", "r²SCAN+rVV10 single point with density of states (6 atoms, 108 k-points, 864-point k-mesh for the density of states): 18 s on 16 vCPUs (Intel Xeon).", "r²SCAN+rVV10+SOC single point with density of states (6 atoms, 108 k-points, 864-point k-mesh for the density of states): 62 s on 16 vCPUs (Intel Xeon).", "Together these used 54 vCPU-minutes."]}}